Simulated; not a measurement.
{"formula": "MnPaSbO6", "space_group": "P-31c", "property": "band gap", "method": {"name": "HSE06, without phonons or spin–orbit coupling, but for the values that name the coupling", "program": "dft", "known_error": "In our tests on eight chalcogenides of divalent manganese, HSE06 missed the measured gap by 0.3 eV on average, and was about 1 eV too narrow in the one oxide."}, "notes": ["Excitations within a partly filled d shell can absorb light far below this gap.", "That is with the moments along c, and is only an estimate, since a magnet's band edges may be other states in the two methods.", "The remaining notes are on the crystal's structure and ground state.", "Few compounds of Pa have been made, so a missing competing phase is likelier than usual.", "r²SCAN+U can choose the wrong magnetic order, or give one to a crystal that really has none."], "structure": {"cell": {"a": 5.521, "c": 9.043}, "sites": [["Mn", "2b", 0, 0, 0], ["Pa", "2c", "1/3", "2/3", 0.25], ["Sb", "2d", "2/3", "1/3", 0.25], ["O", "12i", 0.0271, 0.3612, 0.6319]], "relaxed_in": "r²SCAN+U (U = 1.7 eV on Mn)", "starting_structure": "a calculated one from the Alexandria database"}, "values": {"band_gap_eV": 3.96, "gap_type": "indirect", "valence_top_at": "M", "conduction_bottom_at": "Γ", "least_direct_gap_eV": 4.13, "least_direct_gap_at": "Γ", "band_gap_with_spin_orbit_eV": 3.85, "sizes_of_the_largest_moments_within_atomic_spheres_μB": {"Mn": 4.38}}, "ground_state": {"method": "r²SCAN+U", "program": "dft", "energy_above_hull_meV_per_atom": 177, "band_gap_eV": 2.83, "band_gap_with_spin_orbit_eV": 2.72, "magnetic_order": "antiferromagnetic"}, "notes_on_the_results": {"notes": ["The gap with spin–orbit coupling is HSE06's, less the 0.11 eV that the coupling takes from the gap in r²SCAN+U on this structure."]}, "run_times": {"this_property": ["HSE06 single point with band energies (18 atoms, 48 k-points, bands at 2 k-points, spin-polarised): 2.0 min on 16 vCPUs (Intel Xeon)."]}}